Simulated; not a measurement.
{"formula": "CaHfTeO6", "space_group": "P-31c", "property": "band gap under pressure", "method": {"name": "r²SCAN, from cells of slightly less and more volume with the shape and atoms relaxed, at 0 K", "program": "dft", "known_error": "In our tests of r²SCAN on nine mostly stiff crystals without moments, the gap's dE/d ln V was on average 1.0 eV from the measured one and its dE/dP 7 meV per GPa, though a soft crystal's error per GPa can be many times that."}, "notes": ["The slopes leave out spin–orbit coupling, which can change them.", "The remaining notes are on the crystal's structure and ground state.", "The gap in r²SCAN is typically 20 to 30% too narrow, by our tests."], "structure": {"cell": {"a": 5.349, "c": 9.855}, "sites": [["Ca", "2b", 0, 0, 0], ["Hf", "2c", "1/3", "2/3", 0.25], ["Te", "2d", "2/3", "1/3", 0.25], ["O", "12i", 0.0223, 0.3794, 0.641]], "relaxed_in": "r²SCAN", "starting_structure": "a calculated one from the Alexandria database"}, "values": {"gap_slope_with_pressure_meV_per_GPa": 43.0, "gap_slope_with_log_volume_eV": -3.95, "least_direct_gap_slope_with_log_volume_eV": -3.51, "hydrostatic_bulk_modulus_GPa": 91.9}, "ground_state": {"method": "r²SCAN", "program": "dft", "energy_above_hull_meV_per_atom": 27, "band_gap_eV": 3.84, "band_gap_with_spin_orbit_eV": 3.84, "magnetic_order": "none"}, "notes_on_the_results": {"notes": ["With 2% less and more volume (steps of 0.02 in ln V), and the shape and atoms relaxed, the pressure changes by +1.93 and −1.75 GPa, which is a bulk modulus of 91.9 GPa. Each 1% of volume changes a by 0.14% and c by 0.72%.", "The r²SCAN gap changes by +80 meV when squeezed and by −78 meV when stretched, so dE/d ln V is −3.95 eV and dE/dP is 43.0 meV per GPa.", "The least direct gap changes by +71 meV when squeezed and by −70 meV when stretched, so its dE/d ln V is −3.51 eV and its dE/dP is 38.2 meV per GPa."]}, "run_times": {"this_property": ["r²SCAN relaxation in a fixed cell, 5 runs (18 atoms, 196 k-points): from 8 s (1 step) to 15 s (4 steps) on 16 vCPUs (AMD EPYC), summing to 57 s.", "r²SCAN single point with band energies, 3 runs (18 atoms, 48 k-points, bands at 31 k-points): 17 to 18 s each on 4 vCPUs (AMD EPYC), summing to 52 s.", "Together these used 19 vCPU-minutes."]}}